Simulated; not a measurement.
{"material": "amorphous Be₀.₇Sr₀.₃O₁ on GaN", "family": "amorphous insulators on GaN and silicon carbide", "design": {"channel": "GaN", "host": "Be", "guest": "Sr", "share": 0.3, "nitrogen": 0}, "what": "one cell of amorphous Be₀.₇Sr₀.₃O₁", "formula": "Be46Sr20O66", "method": "Quenched from the melt with the learned potential PET-MAD, which also gave the vibrations, and relaxed with its cell in r²SCAN (our DFT code). The gap with vibrations is from one snapshot, so its difference from the gap at rest is noisy. A gap is at Γ. It passes over one filled level for every 20 anions, and up to as many empty ones that are spread over fewer than ten atoms. The optical permittivity is from r²SCAN in VASP.", "check_against_measurements": {"summary": "Barriers for holes were compared with 18 photoemission values from three groups, mostly of simple oxides on GaN. A change of insulator within one group's values was 0.63 eV off, against 1.03 eV for predicting no change, but among the metal oxides alone it was hardly better than predicting no change. Barriers for electrons failed the same check (1.6 eV off, no better than no change), and oxynitrides, the interface's own dipole and the other properties are unchecked.", "properties": {"barrier for holes": {"bar": "missed, with an error in a change of 0.63 eV, where 0.5 was allowed and predicting no change gives 1.03", "least_change_taken_as_resolved": "0.65 eV"}}, "failed": {"barrier for electrons": "an error in a change of 1.63 eV, against a bar of 0.50 and 1.60 for predicting no change"}}, "known_limit": "Against 12 measured cases on GaN and SiC, ten of this method's conduction edges were within about 0.8 eV, as often high as low. MgO's was about 3 eV too low, and that of an oxide of Al and Ti 1.5 eV too high. So a change in the barrier for electrons between insulators was no better than predicting none.", "caveats": ["By our own rule, a cell is partly crystallised if its cations' strongest Bragg peak is over half a perfect crystal's. Glassy ones have 0.15 to 0.4 of it, and some lie between.", "The hybrid's gaps of these glasses can miss those of real films by about 2 eV either way. Silica's is 9.9 eV against a measured 8.9 (Afanas'ev and Stesmans, 2000), and MgO's barriers on GaN are 2.3 eV for holes and 0.1 for electrons, against a measured 1.2 and 2.8 (Supardan and colleagues, 2019)."], "quench_ps": 14.4, "partly_crystallised": false, "density_g_cm3": 3.394, "optical_permittivity_zz": 2.834, "gap_ev": {"r2scan": 3.775, "hse06": 4.84, "dielectric_dependent_pbe0": 6.517, "dielectric_dependent_pbe0_with_vibrations": 6.13}, "cations": {"Be": {"anions_around": 3.5, "median_bond_angstrom": 1.598}, "Sr": {"anions_around": 6.55, "median_bond_angstrom": 2.556}}, "largest_force_left_ev_angstrom": 0.06, "structure_from_learned_potential": {"lattice_angstrom": [[11.633, 0.0, 0.0], [0.0, 11.633, 0.0], [0.0, 0.0, 11.633]], "sites_fractional": [["Be", 0.0952, 0.995, 0.775], ["Be", 0.6918, 0.2919, 0.9306], ["O", 0.2639, 0.4034, 0.3924], ["O", 0.7699, 0.9542, 0.6667], ["O", 0.0993, 0.1339, 0.7961], ["O", 0.8593, 0.9235, 0.4753], ["Sr", 0.2045, 0.4014, 0.5978], ["Be", 0.6345, 0.9614, 0.7053], ["Be", 0.3701, 0.6269, 0.1533], ["O", 0.9656, 0.231, 0.3782], ["O", 0.4903, 0.6574, 0.1087], ["Be", 0.5898, 0.1205, 0.5858], ["O", 0.627, 0.743, 0.9449], ["Sr", 0.5439, 0.0319, 0.0313], ["O", 0.2699, 0.7105, 0.1591], ["O", 0.4223, 0.3871, 0.6448], ["Be", 0.2998, 0.4044, 0.1362], ["Sr", 0.3542, 0.8909, 0.2069], ["Be", 0.3623, 0.3165, 0.3712], ["O", 0.7849, 0.7447, 0.3405], ["O", 0.8438, 0.4292, 0.6616], ["O", 0.6151, 0.1108, 0.7127], ["O", 0.3634, 0.0859, 0.1296], ["Be", 0.9959, 0.9203, 0.4321], ["O", 0.0641, 0.0332, 0.4661], ["O", 0.2034, 0.4403, 0.8647], ["O", 0.2951, 0.8428, 0.4185], ["Be", 0.7007, 0.8562, 0.9171], ["Be", 0.3829, 0.7467, 0.3993], ["O", 0.9754, 0.884, 0.3013], ["Sr", 0.9577, 0.6647, 0.4241], ["Sr", 0.3994, 0.0461, 0.7578], ["Be", 0.8605, 0.9342, 0.9691], ["O", 0.4731, 0.3884, 0.3594], ["O", 0.09, 0.221, 0.5879], ["Be", 0.4059, 0.2609, 0.6185], ["Sr", 0.0021, 0.0852, 0.2378], ["Be", 0.7454, 0.6067, 0.3573], ["Be", 0.2267, 0.0821, 0.0984], ["Sr", 0.636, 0.8691, 0.4637], ["O", 0.6759, 0.1601, 0.9351], ["O", 0.4377, 0.1678, 0.9152], ["Be", 0.1548, 0.262, 0.0794], ["Be", 0.7596, 0.6431, 0.6048], ["O", 0.7383, 0.9294, 0.0409], ["Be", 0.3237, 0.1944, 0.2078], ["Be", 0.8438, 0.4887, 0.1515], ["Be", 0.1578, 0.6924, 0.2282], ["O", 0.376, 0.2982, 0.1116], ["Be", 0.1679, 0.1555, 0.6773], ["O", 0.6549, 0.6191, 0.6801], ["Sr", 0.2872, 0.0616, 0.4821], ["Sr", 0.5825, 0.2051, 0.3574], ["O", 0.9601, 0.9044, 0.0653], ["Be", 0.9355, 0.3538, 0.9888], ["O", 0.1743, 0.3983, 0.0961], ["O", 0.1331, 0.6411, 0.8735], ["O", 0.8318, 0.5069, 0.2854], ["O", 0.9741, 0.4665, 0.4963], ["O", 0.4959, 0.7879, 0.3342], ["O", 0.8689, 0.0507, 0.884], ["Be", 0.7774, 0.0083, 0.1427], ["O", 0.1527, 0.6763, 0.3583], ["Be", 0.3614, 0.1888, 0.0192], ["Be", 0.7716, 0.3912, 0.3182], ["Be", 0.0108, 0.158, 0.4977], ["Be", 0.963, 0.4744, 0.6278], ["Be", 0.1244, 0.1872, 0.9093], ["O", 0.8289, 0.2933, 0.9244], ["O", 0.1097, 0.9132, 0.8825], ["Sr", 0.5604, 0.4487, 0.1475], ["Be", 0.8582, 0.869, 0.6042], ["O", 0.3544, 0.5049, 0.2023], ["Sr", 0.6933, 0.7373, 0.1547], ["O", 0.2267, 0.17, 0.989], ["Sr", 0.5168, 0.7345, 0.7661], ["O", 0.7976, 0.5741, 0.0657], ["Sr", 0.9557, 0.6797, 0.9886], ["Be", 0.0806, 0.5153, 0.8311], ["O", 0.4085, 0.6124, 0.4041], ["O", 0.7638, 0.5687, 0.4907], ["O", 0.0562, 0.5251, 0.7006], ["Sr", 0.2539, 0.7836, 0.9627], ["Be", 0.517, 0.6556, 0.3328], ["Be", 0.51, 0.7469, 0.0122], ["Sr", 0.9157, 0.228, 0.7347], ["O", 0.2952, 0.2041, 0.6674], ["O", 0.1889, 0.9962, 0.6631], ["O", 0.713, 0.3124, 0.2266], ["Sr", 0.4203, 0.3748, 0.8524], ["Be", 0.8123, 0.2679, 0.1506], ["Sr", 0.7512, 0.5218, 0.8508], ["O", 0.0797, 0.8296, 0.5137], ["Be", 0.0828, 0.9561, 0.5864], ["O", 0.0446, 0.7157, 0.1629], ["Be", 0.1777, 0.7824, 0.4313], ["O", 0.4784, 0.1768, 0.5469], ["O", 0.0521, 0.2732, 0.9798], ["Be", 0.835, 0.8758, 0.3339], ["Sr", 0.0436, 0.7433, 0.7138], ["O", 0.9947, 0.4702, 0.9303], ["O", 0.6271, 0.9515, 0.8454], ["O", 0.5298, 0.9033, 0.6414], ["Be", 0.8579, 0.2444, 0.4533], ["O", 0.7604, 0.9635, 0.2626], ["Be", 0.8127, 0.1494, 0.9639], ["O", 0.8247, 0.1369, 0.1086], ["Be", 0.117, 0.4079, 0.9708], ["Be", 0.8636, 0.9515, 0.7802], ["O", 0.6695, 0.0716, 0.4925], ["O", 0.4371, 0.8567, 0.0075], ["Be", 0.6531, 0.0842, 0.8325], ["Sr", 0.5647, 0.4824, 0.5259], ["Sr", 0.0652, 0.3976, 0.3078], ["O", 0.3643, 0.6201, 0.8593], ["O", 0.1668, 0.964, 0.1022], ["O", 0.8387, 0.84, 0.8688], ["O", 0.6139, 0.3939, 0.9342], ["O", 0.8723, 0.1518, 0.5477], ["O", 0.6214, 0.5863, 0.3094], ["O", 0.1777, 0.1869, 0.1908], ["Be", 0.3666, 0.4903, 0.3441], ["Be", 0.8311, 0.4485, 0.5204], ["O", 0.9802, 0.9431, 0.6903], ["Be", 0.0005, 0.8368, 0.1797], ["Be", 0.794, 0.0422, 0.5406], ["O", 0.9019, 0.3668, 0.1243], ["O", 0.8568, 0.7353, 0.615], ["Be", 0.248, 0.5686, 0.8653], ["O", 0.3626, 0.1898, 0.3348], ["Be", 0.0773, 0.9392, 0.0075], ["O", 0.7683, 0.3448, 0.444]]}, "structure_after_r2scan": {"lattice_angstrom": [[12.004, 0.013, 0.34], [0.013, 11.321, 0.055], [0.34, 0.055, 11.613]], "sites_fractional": [["Be", 0.0925, 0.9929, 0.7741], ["Be", 0.6989, 0.2991, 0.9359], ["O", 0.2726, 0.3958, 0.3966], ["O", 0.7745, 0.9518, 0.6736], ["O", 0.1027, 0.136, 0.7957], ["O", 0.8589, 0.9203, 0.479], ["Sr", 0.2118, 0.3982, 0.6067], ["Be", 0.6414, 0.9604, 0.713], ["Be", 0.3629, 0.6263, 0.1647], ["O", 0.9694, 0.2323, 0.3788], ["O", 0.4869, 0.6735, 0.1495], ["Be", 0.5993, 0.1248, 0.5906], ["O", 0.6271, 0.7416, 0.9654], ["Sr", 0.5396, 0.029, 0.0332], ["O", 0.2621, 0.7039, 0.1528], ["O", 0.4208, 0.3886, 0.6433], ["Be", 0.3018, 0.4031, 0.1247], ["Sr", 0.3402, 0.8867, 0.2064], ["Be", 0.3715, 0.3111, 0.3655], ["O", 0.783, 0.752, 0.345], ["O", 0.8407, 0.4336, 0.6641], ["O", 0.6191, 0.1126, 0.7168], ["O", 0.3544, 0.078, 0.1185], ["Be", 0.9928, 0.9191, 0.4316], ["O", 0.0601, 0.0311, 0.4642], ["O", 0.2015, 0.4289, 0.8503], ["O", 0.2811, 0.838, 0.4176], ["Be", 0.7031, 0.8562, 0.9259], ["Be", 0.3809, 0.7547, 0.3997], ["O", 0.9723, 0.8881, 0.2999], ["Sr", 0.9475, 0.6656, 0.417], ["Sr", 0.4045, 0.0459, 0.744], ["Be", 0.8596, 0.9351, 0.9715], ["O", 0.477, 0.3881, 0.3541], ["O", 0.0928, 0.2189, 0.5828], ["Be", 0.4062, 0.2603, 0.6122], ["Sr", 0.9949, 0.0946, 0.227], ["Be", 0.7391, 0.6135, 0.3608], ["Be", 0.2228, 0.0802, 0.0951], ["Sr", 0.631, 0.869, 0.4614], ["O", 0.6781, 0.1648, 0.9389], ["O", 0.442, 0.1608, 0.9054], ["Be", 0.1596, 0.2628, 0.0778], ["Be", 0.7524, 0.6343, 0.6111], ["O", 0.7372, 0.9331, 0.0478], ["Be", 0.3281, 0.1913, 0.1987], ["Be", 0.8461, 0.4934, 0.1529], ["Be", 0.1508, 0.6869, 0.224], ["O", 0.3756, 0.294, 0.0983], ["Be", 0.1681, 0.1488, 0.6709], ["O", 0.6482, 0.615, 0.6905], ["Sr", 0.2684, 0.0653, 0.4687], ["Sr", 0.5912, 0.1978, 0.3607], ["O", 0.9557, 0.9054, 0.0648], ["Be", 0.9401, 0.3542, 0.9925], ["O", 0.181, 0.4022, 0.0862], ["O", 0.1433, 0.6381, 0.8559], ["O", 0.8228, 0.5158, 0.285], ["O", 0.9652, 0.4685, 0.4915], ["O", 0.4879, 0.811, 0.3377], ["O", 0.8697, 0.0521, 0.8855], ["Be", 0.7738, 0.0142, 0.1472], ["O", 0.1432, 0.6658, 0.3541], ["Be", 0.3595, 0.1826, 0.0072], ["Be", 0.7722, 0.3937, 0.321], ["Be", 0.011, 0.159, 0.4968], ["Be", 0.9589, 0.4741, 0.6236], ["Be", 0.1288, 0.1875, 0.908], ["O", 0.8329, 0.2984, 0.9305], ["O", 0.1084, 0.9071, 0.881], ["Sr", 0.5631, 0.4498, 0.1541], ["Be", 0.8424, 0.8566, 0.6018], ["O", 0.3537, 0.4969, 0.1983], ["Sr", 0.7115, 0.74, 0.1572], ["O", 0.2287, 0.1695, 0.9826], ["Sr", 0.5205, 0.7354, 0.7891], ["O", 0.8086, 0.5789, 0.0622], ["Sr", 0.969, 0.6799, 0.9852], ["Be", 0.0856, 0.51, 0.8223], ["O", 0.4019, 0.6194, 0.384], ["O", 0.7543, 0.568, 0.4928], ["O", 0.0518, 0.5164, 0.6957], ["Sr", 0.2542, 0.7793, 0.958], ["Be", 0.5104, 0.674, 0.3003], ["Be", 0.5125, 0.7499, 0.0352], ["Sr", 0.9225, 0.2275, 0.7375], ["O", 0.2935, 0.1981, 0.6493], ["O", 0.1817, 0.9938, 0.6542], ["O", 0.7132, 0.3176, 0.2296], ["Sr", 0.439, 0.381, 0.8517], ["Be", 0.8111, 0.2729, 0.1499], ["Sr", 0.7555, 0.5337, 0.8532], ["O", 0.07, 0.8232, 0.5114], ["Be", 0.0755, 0.9559, 0.5856], ["O", 0.0441, 0.7148, 0.1613], ["Be", 0.1686, 0.7726, 0.4289], ["O", 0.4885, 0.1738, 0.552], ["O", 0.0546, 0.2679, 0.9885], ["Be", 0.8351, 0.883, 0.3381], ["Sr", 0.0394, 0.7395, 0.7074], ["O", 0.004, 0.4693, 0.9306], ["O", 0.6321, 0.9507, 0.8538], ["O", 0.5423, 0.8978, 0.6533], ["Be", 0.8616, 0.2451, 0.4563], ["O", 0.7617, 0.9728, 0.2703], ["Be", 0.8109, 0.1512, 0.9653], ["O", 0.8222, 0.1406, 0.1081], ["Be", 0.1197, 0.405, 0.9661], ["Be", 0.8659, 0.9501, 0.7813], ["O", 0.6807, 0.0731, 0.4988], ["O", 0.4326, 0.8485, 0.0065], ["Be", 0.649, 0.0899, 0.8376], ["Sr", 0.5538, 0.4986, 0.5168], ["Sr", 0.082, 0.3987, 0.3184], ["O", 0.3663, 0.6023, 0.8709], ["O", 0.1561, 0.9632, 0.0992], ["O", 0.8372, 0.8355, 0.8752], ["O", 0.6203, 0.4021, 0.9419], ["O", 0.8766, 0.1531, 0.554], ["O", 0.6188, 0.6046, 0.3147], ["O", 0.1807, 0.1878, 0.1912], ["Be", 0.3672, 0.4894, 0.3404], ["Be", 0.8259, 0.4486, 0.5229], ["O", 0.9834, 0.948, 0.6989], ["Be", 0.9996, 0.8393, 0.178], ["Be", 0.7983, 0.0421, 0.5474], ["O", 0.9034, 0.3692, 0.1278], ["O", 0.8518, 0.7237, 0.6224], ["Be", 0.2505, 0.5576, 0.8585], ["O", 0.3735, 0.1834, 0.3219], ["Be", 0.0732, 0.938, 0.0051], ["O", 0.771, 0.3422, 0.4455]]}, "run_times": ["r²SCAN and HSE06 on the channel's crystal in our DFT code (4 atoms): 11 s on 16 vCPUs (Intel Xeon).", "melt, quench and vibrations of the glass with PET-MAD, 6 runs (132 atoms): 1,200 to 2,584 s each on 4 vCPUs (AMD EPYC, Intel Xeon).", "r²SCAN relaxation of the glass in our DFT code, 6 runs (132 atoms): 157 to 358 s each on 16 vCPUs (AMD EPYC, Intel Xeon).", "levels of the glass in our DFT code, once with HSE06 and twice with dielectric-dependent PBE0, 6 runs (132 atoms): 187 to 289 s each on 16 vCPUs (AMD EPYC, Intel Xeon).", "melt and quench of the insulator on the channel with PET-MAD, 10 runs (317 atoms): 749 to 1,668 s each on 16 vCPUs (AMD EPYC, Intel Xeon).", "r²SCAN relaxation of the stack in our DFT code, 10 runs (407 atoms): 476 to 1,625 s each on 16 vCPUs (AMD EPYC, Intel Xeon)."]}